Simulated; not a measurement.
{"formula": "Ba2AuAl2", "space_group": "C2/c", "property": "optical response and colour of a metal", "method": {"name": "r²SCAN", "program": "dft", "known_error": "In our tests on 21 metals, its reflectance near 633 nm missed the measured one by 4 percentage points in the median, but by 19 to 28 in copper, TiN and AuAl₂, and in an earlier test by 38 in VN."}, "notes": ["The spectrum is that of independent particles, without local fields or spin–orbit coupling. The free electrons' damping isn't calculated, but taken as 0.1 eV. The transitions between bands are smeared by 0.1 eV, and their lifetimes, which would smooth peaks and dips, are left out.", "A reflectance is a flat surface's at normal incidence, and the colour is that of its mirror reflection in daylight. They and ε are means over polarisations. The film is free-standing and has that mean ε, and the sunlight is AM1.5G. The sphere is far smaller than the wavelength, and a value for a range is a mean over photon energy.", "r²SCAN puts the filled d bands of Au too high, so any transitions from them begin too low, in a true metal by some tenths of an eV.", "The lowest plasmon is taken as the first energy at which ε₁ rises through zero with an ε₂ under 2, or under 5 if that zero is sharp. The strongest peak of energy loss can lie far higher. Over 8 eV ε₁ often grazes zero, so the plasmon can be many eV wide, and another zero could have counted. Its energy hasn't been tested against measurement."], "caution": "The crystal's structure or ground state is in some doubt; see the notes after the results.", "structure": {"cell": {"a": 11.666, "b": 7.608, "c": 7.638, "beta": 114.05}, "sites": [["Ba", "8f", 0.1898, 0.0076, 0.4727], ["Au", "4e", 0, 0.6502, 0.25], ["Al", "8f", 0.0444, 0.3494, 0.1092]], "relaxed_in": "r²SCAN", "starting_structure": "a calculated one from the Alexandria database"}, "values": {"unscreened_plasma_energy_of_free_electrons_eV": 2.26, "least_unscreened_plasma_energy_over_polarisations_eV": 1.67, "polarisation_of_plasmon_and_onset": "in the direction in which the crystal conducts best", "lowest_plasmon_eV": 9.31, "interband_onset_eV": null, "reflectance_percent": {"450 nm": 47, "550 nm": 49, "633 nm": 49, "650 nm": 50}, "permittivity_at_633_nm": {"ε1": -0.11, "ε2": 16}, "interband_ε2": {"0.5 eV": 29, "0.75 eV": 34, "1 eV": 24, "1.25 eV": 22, "1.5 eV": 20, "2 eV": 15, "3 eV": 10, "5 eV": 4.2}, "plasmonic_quality_−ε1/ε2_at_633_nm": 0.01, "colour_CIELAB": {"L*": 76, "a*": -1, "b*": 2, "C*": 2}, "sunlight_absorbed_by_an_opaque_piece_percent": 49, "daylight_through_a_10_nm_film_percent": 30, "width_of_hyperbolic_range_eV": 0.0, "absorption_of_a_small_sphere_in_water_um2_per_um3": {"400 to 700 nm": 19, "700 to 1350 nm": 6.1}, "mean_interband_ε2_from_800_to_2500_nm": 26}, "ground_state": {"method": "r²SCAN", "program": "dft", "energy_above_hull_meV_per_atom": 100, "magnetic_order": "none"}, "notes_on_the_results": {"notes": ["The free electrons' plasma energy is 2.26 eV (2.9 nearly perpendicular to the ab plane, 2.0 at 5° from a and 1.7 along b). The plasmon is given for light polarised in the direction in which the crystal conducts best. That polarisation's ε₁ first rises through zero at 0.51 eV, but with an ε₂ of 43 that is too damped to count as a plasmon. The lowest zero that is sharp, or has little loss, is the plasmon at 9.31 eV.", "For light polarised in the direction in which the crystal conducts best, the ε₂ of the transitions between bands is already over 1 at 0.3 eV, the lowest energy that is looked at, so no onset is given. A clear window, in which it stays under 1 just above the plasmon, is looked for only where the plasmon lies under 5 eV.", "At 633 nm, by axis, ε is −5.7 + 19i at 8° from c, 2.7 + 12i nearly perpendicular to the bc plane and 2.7 + 16i along b. Depending on the polarisation, the reflectance runs from 42 to 59%, a contrast of 17 points.", "The absorption of a small sphere of it in water has no strong, clear peak between 0.5 and 5 eV, but rises to 129 μm² per μm³ by 5 eV. The sphere's plasmon needs ε₁ near −3.5 and a small ε₂.", "From 0.78 eV to 3.23 eV, ε₁ is negative for one polarisation and positive for another, and that is the widest of several such stretches. But to count as hyperbolic it has to be larger in size than ε₂ in both, and no such range is 0.05 eV wide. Within that stretch it comes nearest at 1.71 eV, where ε is −6.2 + 22i nearly perpendicular to the ab plane and 5.3 + 18i along b.", "The remaining notes are on the crystal's structure and ground state.", "Started from a learned potential's guess instead, DFT relaxes the crystal into another form, with space group C2/c and 31.34 Å³ per atom, which is 4 meV per atom lower."]}, "run_times": {"this_property": ["r²SCAN single point with independent-particle optics (10 atoms, 192 k-points, 48-point k-mesh for the optics, 150 bands, k·p interpolation between the k-points): 43 s on 16 vCPUs (Intel Xeon)."]}}